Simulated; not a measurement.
{"formula": "C10H16ClN", "space_group": "P2_1", "property": "effective masses", "method": {"name": "r²SCAN+rVV10 without spin–orbit coupling or phonons, as the bare bands' conductivity masses, averaged over each edge's carriers at 300 K", "program": "The DFT code and BoltzTraP2 26.3.1"}, "notes": ["A carrier's mass is the harmonic mean over directions.", "The distance to the next band is the least at one k-point, among the states within 0.1 eV of the edge.", "A density-of-states mass gives the effective density of states at 300 K, and can lie under the conductivity mass where a band isn't parabolic.", "Coordinates of k are in the reciprocal axes of the conventional cell.", "The remaining notes are on the crystal's structure and ground state.", "In a crystal of molecules, the gap in r²SCAN+rVV10 was typically 35 to 45% narrower than by G₀W₀ in our tests."], "caution": "Some of these results are doubtful; see the notes after them.", "structure": {"cell": {"a": 6.986, "b": 7.232, "c": 10.694, "beta": 97.31}, "sites": [["C", "2a", 0.1029, 0, 0.0222], ["C", "2a", 0.1289, 0.9216, 0.253], ["C", "2a", 0.1577, 0.9758, 0.9028], ["C", "2a", 0.1903, 0.8974, 0.1244], ["C", "2a", 0.2494, 0.2524, 0.2924], ["C", "2a", 0.2601, 0.0536, 0.3374], ["C", "2a", 0.3003, 0.8483, 0.8834], ["C", "2a", 0.3098, 0.1487, 0.5675], ["C", "2a", 0.335, 0.7713, 0.1045], ["C", "2a", 0.3895, 0.7464, 0.985], ["H", "2a", -0.0191, 0.9743, 0.2448], ["H", "2a", -0.0102, 0.0979, 0.0362], ["H", "2a", 0.052, 0.0775, 0.4594], ["H", "2a", 0.0861, 0.056, 0.8247], ["H", "2a", 0.1043, 0.3074, 0.2949], ["H", "2a", 0.1315, 0.7873, 0.3008], ["H", "2a", 0.2049, 0.9009, 0.4933], ["H", "2a", 0.2663, 0.1042, 0.657], ["H", "2a", 0.2817, 0.2595, 0.1954], ["H", "2a", 0.2797, 0.2955, 0.5539], ["H", "2a", 0.3386, 0.8246, 0.7896], ["H", "2a", 0.3527, 0.3394, 0.3505], ["H", "2a", 0.4095, 0.0048, 0.347], ["H", "2a", 0.4028, 0.6888, 0.1829], ["H", "2a", 0.4629, 0.1221, 0.5657], ["H", "2a", 0.4996, 0.6454, 0.9711], ["N", "2a", 0.1975, 0.0401, 0.4662], ["Cl", "2a", 0.2355, 0.6414, 0.5579]], "relaxed_in": "r²SCAN+rVV10", "starting_structure": "a measured one from the Crystallography Open Database"}, "values": {"electron_mass_mₑ": 3.0, "electron_masses_by_direction_mₑ": {"along b": 2.1, "at 2° from a": 2.3, "at 2° from the normal to the ab plane": 9.8}, "electron_density_of_states_mass_mₑ": 2.8, "effective_density_of_conduction_states_at_300_K_per_cm3": 1.2e+20, "conduction_bottom_at": "zone-boundary point k = (0, 0, 0.5)", "distance_to_the_next_conduction_band_eV": 0.3, "hole_mass_mₑ": 4.8, "hole_masses_by_direction_mₑ": {"along b": 3.0, "along a": 3.9, "normal to the ab plane": 26}, "hole_density_of_states_mass_mₑ": 4.1, "effective_density_of_valence_states_at_300_K_per_cm3": 2.1e+20, "valence_top_at": "zone-boundary point k = (0, 0, 0.5)", "distance_to_the_next_valence_band_eV": 0.04}, "ground_state": {"method": "r²SCAN+rVV10", "program": "dft", "energy_above_hull_meV_per_atom": 108, "magnetic_order": "none"}, "notes_on_the_results": {"on_the_method": {"known_error": "We have no test on crystals of molecules or on bands as narrow as its holes', whose masses depend strongly on the functional, and whose real carriers often hop as small polarons."}}, "run_times": {"this_property": ["r²SCAN+rVV10 single point with band energies, 5 runs (56 atoms, 24 k-points): from 24 s (bands at 33 k-points) to 88 s (bands at 320 k-points) on 16 vCPUs (AMD EPYC), summing to 3.9 min.", "BoltzTraP2, band interpolation and Boltzmann transport (56 atoms, 10 bands, 286 irreducible k-points): 3 s on 4 vCPUs (Intel Xeon).", "Together these used 63 vCPU-minutes."]}}